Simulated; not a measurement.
{"formula": "Tl6CdF8", "space_group": "R-3", "property": "refractive index and optical absorption", "method": {"name": "r²SCAN by independent particles, moved to HSE06's gap, without excitons, local fields, phonons or spin–orbit coupling", "program": "dft", "known_error": "In our tests on 54 crystals with direct gaps over 1.2 eV, it missed the refractive index measured below the gap by 3% on average, while Abbe numbers were about a quarter too high, and absorption near the edge was often only half the measured."}, "notes": ["The onsets share the error of HSE06's gap. In our tests on ten halides of Tl or Pb, HSE06 without spin–orbit coupling missed the measured gap by 0.3 eV on average, either way.", "In our tests on five halides of Tl or Pb, HSE06's gap with the coupling was 0.4 to 1.0 eV narrower than the measured one.", "Coordinates of k are in the reciprocal axes of the conventional cell.", "The remaining notes are on the crystal's structure and ground state.", "Without spin–orbit coupling, the gap in r²SCAN of a halide of Tl or Pb is typically about 10% too narrow.", "With spin–orbit coupling a gap in r²SCAN is usually too narrow, so it needn't be nearer the real one than the gap without."], "caution": "Some of these results are doubtful; see the notes after them.", "structure": {"cell": {"a": 8.475, "c": 15.379}, "sites": [["Tl", "18f", 0.0452, 0.3045, 0.241], ["Cd", "3a", 0, 0, 0], ["F", "6c", 0, 0, 0.2672], ["F", "18f", 0.0395, 0.8016, 0.9194]], "relaxed_in": "r²SCAN", "starting_structure": "a calculated one from the Alexandria database"}, "values": {"refractive_index_at_long_wavelengths": 1.95, "electronic_permittivity": 3.82, "refractive_index_at_589_nm": 2.03, "refractive_index_at_589_nm_by_polarisation": {"across c": 1.99, "along c": 2.1}, "birefringence_at_long_wavelengths": 0.079, "birefringence_at_589_nm": 0.106, "abbe_number": 17, "onset_of_direct_absorption_at_1_per_μm_eV": 4.11, "onset_above_band_gap_eV": 0.01, "onset_of_direct_absorption_at_10_per_μm_eV": 4.18, "direct_absorption_at_589_nm_per_μm": 0, "efficiency_of_an_ideal_solar_cell_0.5_μm_thick_by_direct_absorption_percent": 0.0}, "ground_state": {"method": "r²SCAN", "program": "dft", "energy_above_hull_meV_per_atom": 33, "magnetic_order": "none"}, "notes_on_the_results": {"notes": ["Every transition is moved up by 0.48 eV, which makes the least direct gap 4.11 eV, as in HSE06. That is also its band gap, to within 0.02 eV.", "The transition across r²SCAN's least direct gap, at a point near k = (0.45, 0.15, 0.16), is allowed: its Kane energy 2|p|²/m is 1.03 eV, as a mean over polarisations (0.66 across c and 1.8 along c).", "Up to 11 eV, the mean ε₂, smoothed by 0.1 eV, has peaks of 5.7 at 5.4 eV and 4.8 at 6.8 eV.", "Spin–orbit coupling, which is left out, narrows the least direct gap by 0.17 eV, and may move the onsets by as much."]}, "run_times": {"this_property": ["HSE06 single point with band energies (15 atoms, 3×3×3 k-mesh, bands at 7 k-points): 27 s on 16 vCPUs (Intel Xeon).", "r²SCAN single point with independent-particle optics (15 atoms, 4×4×4 k-mesh, 138 bands, k·p interpolation between the k-points): 81 s on 4 vCPUs (Intel Xeon).", "r²SCAN single point with independent-particle optics (15 atoms, 4×4×4 k-mesh, 1 k-point for the optics, 32 empty bands): 27 s on 4 vCPUs (Intel Xeon).", "Together these used 14 vCPU-minutes."]}}